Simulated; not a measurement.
{"formula": "AlN", "crystal": "AlN", "space_group": "P6_3mc", "property": "how much a point defect lowers the lattice thermal conductivity", "of": {"defect": "Fe on Al's site", "site": "2b (0.3333, 0.6667, 0.0017)", "charge": 2, "unpaired_electrons": 3, "guest's_distance_from_that_site_in_r²SCAN_Å": 0.05, "masses_amu": {"Fe": 55.8, "Al": 27.0}, "1e20_per_cm3_as_percent_of_the_atoms": 0.1}, "series": ["Defects on Al's site in AlN, at a charge of +2, as scatterers of heat", "Fe on Al's site in AlN, at each charge, as a scatterer of heat", "Fe on Al's site in different crystals, at a charge of +2, as a scatterer of heat"], "method": {"programs": "VASP 6.6.1 for the forces, phono3py 4.13 for three-phonon scattering and the Boltzmann equation, FourPhonon 1.3 for four-phonon scattering, and our own scripts for the sum over the three lowest branches, isotope scattering (by Tamura's formula), relaxations, force constants and T-matrix", "steps": ["The defect's spin and starting structure were taken from a separate search of ours in VASP, among several structures. By that search's energies in r²SCAN, set against HSE06's band edges, this is its stable charge for Fermi levels from 0 to 0.33 eV above the valence-band top, in a gap of 5.6 eV.", "It was relaxed in r²SCAN in supercells of 72 and 192 sites, and from r²SCAN's structure in HSE06 and in PBEsol in 72, each at that method's own lattice constants, in a uniform background charge, with its spin held. Since one k-point can distort a defect in the small supercell, r²SCAN relaxed it there with 3 symmetric ones, and the force that one alone then leaves was taken out of the other two methods' relaxations. Its distances and stretching constants are given for the large supercell in r²SCAN, and for the small one in the other two. ", "In each of those, force constants were calculated for the guest and its first neighbours, and for any far-moved or spin-bearing atoms and their neighbours, by moves of ±0.02 Å, with symmetry used for equivalent atoms. In r²SCAN's small supercell that was done for the nearest 18 atoms, out to about the second neighbours, and every method takes the outer ones' part from there. HSE06 and PBEsol take the change from the small supercell to the large one from r²SCAN. Further out, to about 9 Å, the change in the force constants comes from the defect's strain and the pure crystal's third-order constants.", "Each phonon's rate of scattering is the T-matrix's, which holds to all orders for one defect in an endless crystal (after Mingo and others, 2010). It's averaged over the defect's orientations, multiplied by the concentration, and added to the phonon's other rates. A rate that is given for a frequency is a weighted mean over the phonons within about 12% of it, each scaled to it as the fourth power (or within about 20% and as the square, for the pure crystal's). So near a sharp resonance it can be far from the rate at that very frequency. Mass and bonds interfere, so their separate parts don't add up to the whole. A resonance here is a frequency at which one scattering channel's phase shift rises through an odd multiple of π/2, where that channel scatters as strongly as it can. It may be sharp or very broad, and is counted only if the shift goes on by at least 0.1π before it falls back. The shifts are found with the crystal's spectrum smoothed over about 0.2% of its highest frequency, so a resonance that needs a sharper feature of that spectrum, such as a flat band's edge, isn't counted. In 200 tests on coarser grids of frequencies and wavevectors, 96% gave the same result within 3%. In the others the lowest resonance moved by up to 60%, or was found on only one grid.", "The pure crystal was relaxed in each method, at 0 K and with no thermal expansion. HSE06's was relaxed in r²SCAN with the hybrid's change in the forces and stress added, as found in a supercell of 72 atoms.", "Its harmonic force constants come from moving each atom by ±0.02 Å, in r²SCAN in a supercell of 192 atoms. HSE06's and PBEsol's are those, plus the method's own difference from r²SCAN in 72 atoms. Each supercell has one k-point, away from Γ, and a cutoff of 420 eV. The dipoles' long-range part has VASP's Born charges in PBEsol, and the electronic permittivity in r²SCAN from our DFT code. It's multiplied by 1.01 in HSE06 and 0.92 in PBEsol, as fitted to their distant force constants.", "Its third- and fourth-order constants were fitted to the forces in small, randomly shaken supercells, in r²SCAN and in PBEsol. HSE06 has no fit of its own. It takes r²SCAN's, with the third order multiplied by 0.99, the ratio of the two methods' cubic forces in one shaken supercell.", "The conductivity is the lattice's alone, with three-phonon, four-phonon and natural isotope scattering, and is a mean over directions unless one is named. Relaxation times were summed over a mesh of 10,625 wavevectors, except in the three lowest branches, which our own script summed over 6,000 distinct ones that crowd towards Γ. There the three- and four-phonon rates are interpolated, with the three-phonon ones near Γ calculated on meshes two and four times as fine. For longer waves than were calculated, both are taken to fall as the square of the frequency. What the full solution of the Boltzmann equation adds to the relaxation times' result was taken from a mesh of 2,025 wavevectors, and the tunnelling between branches was added."], "known_error": "This method missed our pass mark against measurements at 300 K. For 11 impurities that give few free carriers, r²SCAN's added thermal resistivity is typically off by a factor of 1.6, either way, where the mark was 1.5. The worst three are off by 2.5 to 3, and the conductivity itself typically by 22%. Of 21 pairs of their samples that differ clearly, 15 are in the right order. A twelfth impurity gave no result. It's much worse for dopants that give free carriers. For five in Si, 3C-SiC and GaN, the measured added resistivity is typically four times r²SCAN's, and can be far more, probably because the carriers' own scattering is left out. So these values aren't those of a crystal with that many free carriers. The change in the force constants is cut off beyond the nearest atoms, in every method alike. Against r²SCAN's own forces for a frozen sound wave, on ten dopants, that put the bonds' part of the scattering off by about 10% in the middle of the acoustic band, and by a typical factor of 1.5 (2.7 at worst) at the lowest frequencies tested, either way. Against published calculations of 12 defects, r²SCAN's added resistivity is within 40% for nine. For three shallow dopants it's about two to four times smaller than theirs, which we haven't explained."}, "results": {"r²SCAN": {"mean_conductivity_at_300_K_without_free_carriers_W_per_m_K": {"pure": 339, "1e17 per cm³": 338, "1e18 per cm³": 328, "1e19 per cm³": 262, "1e20 per cm³": 116, "1e21 per cm³": 33.1}, "defects_per_cm3_that_lower_it_by": {"a tenth": 3.5e+18, "half": 4.3e+19}, "with_1e20_defects_per_cm3": {"fall_at_300_K_percent": 66, "added_thermal_resistivity_at_300_K_m_K_per_kW": 5.7, "conductivity_at_300_K_with_part_of_the_scattering_W_per_m_K": {"the change of mass alone": 223, "the change of the bonds alone": 136}, "other_conductivities_W_per_m_K": {"across c, at 300 K": {"pure": 347, "with_defects": 112}, "along c, at 300 K": {"pure": 324, "with_defects": 124}, "at 200 K": {"pure": 724, "with_defects": 155}, "at 400 K": {"pure": 219, "with_defects": 95.0}, "at 600 K": {"pure": 129, "with_defects": 71.1}, "with boundaries that limit free paths to 20 nm, at 300 K": {"pure": 36.8, "with_defects": 25.7}, "with boundaries that limit free paths to 100 nm, at 300 K": {"pure": 103, "with_defects": 48.2}, "with boundaries that limit free paths to 1000 nm, at 300 K": {"pure": 227, "with_defects": 74.5}}, "below_which_half_of_the_heat_is_carried_by_relaxation_times_at_300_K": {"frequency_THz": {"pure": 5.4}, "free_path_nm": {"pure": 280}}, "mean_scattering_rates_of_phonons_at_300_K_per_ns": {"2 THz": {"by_their_mass_alone": 0.14, "in_the_pure_crystal": 3.2}, "3 THz": {"by_their_mass_alone": 0.87, "in_the_pure_crystal": 7.0}, "4 THz": {"by_their_mass_alone": 3.7, "in_the_pure_crystal": 13}, "6 THz": {"by_their_mass_alone": 53, "in_the_pure_crystal": 32}, "8 THz": {"by_their_mass_alone": 53, "in_the_pure_crystal": 63}, "12 THz": {"by_their_mass_alone": 41, "in_the_pure_crystal": 150}}}, "lowest_resonance": {"frequency_THz": 6.2}, "the_guest's_neighbours": [{"to": "3 N", "distance_Å": 1.85, "stretching_constant_eV_per_Å2": 10.9}, {"to": "1 N", "distance_Å": 1.84, "stretching_constant_eV_per_Å2": 9.9}], "Al's_neighbours_in_the_pure_crystal": [{"to": "3 N", "distance_Å": 1.89, "stretching_constant_eV_per_Å2": 9.0}, {"to": "1 N", "distance_Å": 1.9, "stretching_constant_eV_per_Å2": 8.2}], "principal_stiffnesses_against_moving_that_atom_alone_eV_per_Å2": {"Fe": [21.1, 25.9, 27.1], "Al in the pure crystal": [20.8, 23.0, 23.0]}}, "HSE06": {"no_result": "In HSE06 an atom moved 0.09 Å from its place in r²SCAN. "}, "PBEsol": {"no_result": "In PBEsol an atom moved 0.11 Å from its place in r²SCAN. "}}, "structure": {"host": {"cell_in_Å": {"r²SCAN": {"a": 3.105, "c": 4.976}, "HSE06": {"a": 3.104, "c": 4.975}, "PBEsol": {"a": 3.113, "c": 4.982}}, "sites_in_r²SCAN": [["Al", "2b", 0.3333, 0.6667, 0.0017], ["N", "2b", 0.3333, 0.6667, 0.3833]], "starting_structure": "a measured one from the Crystallography Open Database"}, "the_guest's_place_in_r²SCAN_as_fractions_of_the_cell": [0.342, 0.672, 0.993], "nearby_atoms_in_r²SCAN_in_Å_from_the_guest_with_x_along_a_and_y_in_the_plane_of_a_and_b": [["Fe", 0.0, 0.0, 0.0], ["N", -0.01, 0.0, 1.84], ["N", -1.52, -0.89, -0.53], ["N", 1.5, -0.94, -0.53], ["N", -0.05, 1.78, -0.52], ["N", -0.01, -0.01, -3.03], ["Al", -0.03, 1.78, -2.5], ["Al", 1.53, -0.92, -2.5], ["Al", -1.56, -0.91, -2.52], ["Al", 3.12, 0.01, 0.06], ["Al", 1.57, 2.7, 0.06], ["Al", 1.58, -0.95, 2.52], ["Al", -0.02, 1.84, 2.53], ["Al", -1.62, -0.94, 2.53], ["Al", -3.16, 0.03, 0.06], ["Al", -1.55, -2.76, 0.06], ["Al", -1.62, 2.72, 0.06], ["Al", 1.54, -2.77, 0.06]]}, "notes": {"on all the methods": ["These values are for this defect alone, spread at random, with no clusters or precipitates. The higher concentrations may be far more than the crystal can dissolve.", "A charged defect comes with free carriers or with other defects that balance its charge, and their own scattering is left out, as is any heat that carriers conduct. For a shallow dopant, the free carriers can scatter more than the dopant does.", "The charge's pull on the ions is included only within the supercell. In 16 tests in r²SCAN, carrying it on to 11 Å by Coulomb's law typically raised the added resistivity by about 10% (from −4 to +21%), so it's probably a little low here, unless other charges screen that pull. The rates at the lowest frequencies typically rose by half, and at most nearly threefold, while some others fell. In 56 more tests it moved the lowest resonance by over 10% in about a tenth, and at most by a factor of two.", "Scattering by the defect's spin, or by its hopping between equivalent distortions, is left out.", "In r²SCAN the defect has less symmetry in the small supercell than in the large one. So where HSE06 and PBEsol split neighbours or stiffnesses that are alike in r²SCAN, that's probably their small supercell's doing.", "Spin–orbit coupling is left out.", "In r²SCAN, the added resistivity at 1e20 per cm³ changes by 2% without the finest mesh of wavevectors, by relaxation times, and by 13% if the second neighbours' own force constants come from the strain alone.", "The pure crystal's own force constants and scattering rates were calculated once beforehand, in 203 core-hours, which the runs below leave out.", "VASP prints its BRMIX warning once in a charged cell's first, rough run, since that starts from neutral atoms' density. That one is harmless."]}, "run_times": ["r²SCAN relaxation in VASP, 4 runs (72 to 192 atoms): 295 to 1,778 s each on 32 vCPUs (AMD EPYC, Intel Xeon).", "r²SCAN relaxation in VASP (72 atoms): 232 s on 16 vCPUs (AMD EPYC).", "r²SCAN force constants in VASP, 4 runs (72 atoms): 1,937 to 3,486 s each on 16 vCPUs (AMD EPYC, Intel Xeon).", "the change in the force constants, and the supercell's stability, 4 runs: 1 to 2 s each on 4 vCPUs (AMD EPYC).", "r²SCAN force constants in VASP, 4 runs (192 atoms): 3,175 to 4,944 s each on 32 vCPUs (AMD EPYC, Intel Xeon).", "the T-matrix, and the Boltzmann equation in phono3py, 3 runs: 205 to 331 s each on 16 vCPUs (Intel Xeon).", "the scattering's phase shifts, for any resonances, 3 runs: 61 to 75 s each on 16 vCPUs (AMD EPYC, Intel Xeon).", "HSE06 relaxation in VASP, 5 runs (72 atoms): 1,136 to 1,812 s each on 16 vCPUs (AMD EPYC, Intel Xeon).", "HSE06 single point, with the orbitals' phases, in VASP (72 atoms): 393 s on 16 vCPUs (Intel Xeon).", "HSE06 force constants in VASP, 3 runs (72 atoms): 2,256 to 5,408 s each on 16 vCPUs (AMD EPYC).", "PBEsol relaxation in VASP, 2 runs (72 atoms): 206 to 858 s each on 16 vCPUs (AMD EPYC, Intel Xeon).", "PBEsol force constants in VASP (72 atoms): 1,127 s on 16 vCPUs (Intel Xeon)."]}